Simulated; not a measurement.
{"formula": "Sr2Ir4Sn3Bi", "space_group": "P-4m2", "property": "Mössbauer parameters", "of": {"nucleus": "193Ir"}, "method": {"name": "r²SCAN", "program": "dft", "known_error": "These runs use's own PAW data, which differ from the ground state's."}, "notes": ["Spin–orbit coupling is left out, which can move the gradients at and beside Ir, Sn and Bi. In our tests it moved some heavy elements' by next to nothing, and Bi's in Bi₂Se₃ by over half."], "structure": {"cell": {"a": 4.581, "c": 10.829}, "sites": [["Sr", "2g", 0, 0.5, 0.2408], ["Ir", "1a", 0, 0, 0], ["Ir", "1b", 0.5, 0.5, 0], ["Ir", "2g", 0, 0.5, 0.6315], ["Sn", "1c", 0.5, 0.5, 0.5], ["Sn", "2g", 0, 0.5, 0.8741], ["Bi", "1d", 0, 0, 0.5]], "relaxed_in": "r²SCAN", "starting_structure": "a calculated one from the Alexandria database"}, "values": {"sites": {"Ir1": {"isomer_shift_mm_per_s": -0.78, "quadrupole_splitting_mm_per_s": 0.72, "Vzz_1e21_V_per_m2": 4.66, "asymmetry": 0, "Vzz_axis": "along c"}, "Ir2": {"isomer_shift_mm_per_s": -0.79, "quadrupole_splitting_mm_per_s": 0.72, "Vzz_1e21_V_per_m2": 4.67, "asymmetry": 0, "Vzz_axis": "along c"}, "Ir3": {"isomer_shift_mm_per_s": 0.2, "quadrupole_splitting_mm_per_s": -1.93, "Vzz_1e21_V_per_m2": -12.3, "asymmetry": 0.28, "Vzz_axis": "along c (towards a neighbouring Sn)"}}, "mean_isomer_shift_mm_per_s": -0.29}, "ground_state": {"method": "r²SCAN", "program": "dft", "energy_above_hull_meV_per_atom": 95, "magnetic_order": "none"}, "notes_on_the_results": {"notes": ["The parameters are for atoms at rest. Velocities are for the γ ray of 73 keV. The splitting has the sign of eQVzz, for the ground level's tabulated quadrupole moment Q of +751 mb (Stone, IAEA, INDC(NDS)-0833, 2021). A site's number counts its element's sites in the structure's order.", "By Löwdin's projections in the DFT code, Ir1's d orbitals hold 8.22 electrons, and dxy + dx²−y² − (dxz + dyz)/2 − dz² is −0.26, with z along the axis of Vzz; Ir2's d orbitals hold 8.22 electrons, and dxy + dx²−y² − (dxz + dyz)/2 − dz² is −0.25, with z along the axis of Vzz; Ir3's d orbitals hold 8.29 electrons, and dxy + dx²−y² − (dxz + dyz)/2 − dz² is −0.04, with z along the axis of Vzz. These counts move charge from anions to cations, so they compare only between sites with like neighbours, and to about 0.03 electron. A positive imbalance makes Vzz more positive, but uneven p orbitals, which aren't counted, often outweigh it.", "The isomer shift is against Ir metal, from the density at the nucleus by a straight line that is fitted to the measured shifts of 7 sites. So few sites make the known error itself unsure, and five of them are complex ions, which we calculated in salts of our own choice."]}, "run_times": {"this_property": ["r²SCAN single point with electric field gradients (10 atoms, 1,690 k-points): 4.3 min on 4 vCPUs (Intel Xeon).", "r²SCAN single point with electric field gradients on a coarser k-mesh as a check (10 atoms, 784 k-points): 73 s on 4 vCPUs (Intel Xeon).", "r²SCAN single point (10 atoms, 384 k-points): 49 s on 4 vCPUs (Intel Xeon).", "Together these used 25 vCPU-minutes."]}}